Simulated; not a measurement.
{"formula": "CsOH", "space_group": "Pnma", "property": "Seebeck coefficient against doping and temperature", "of": {"carriers": "electrons"}, "method": {"name": "Boltzmann equation at a constant relaxation time, on r²SCAN's bands with spin–orbit coupling", "program": "The DFT code and BoltzTraP2 26.3.1", "known_error": "In our only tests with gaps over 1 eV in r²SCAN, on three oxides and TiCoSb, whose gaps reach 2.2 eV, it fell short of all 14 measured coefficients, typically by a third. Our checks add no k-points between the lines that a note describes, so a value can occasionally be off by several times what they show, above all where many bands cross near an edge, as in a supercell."}, "notes": ["Each mass is that of one parabolic band with as many electrons and the same conductivity or Seebeck coefficient.", "The values without an axis are for grains of all orientations side by side.", "While one sign of carrier conducts, the coefficient depends on how the relaxation time changes with energy, and not on its length. The second set of values has scattering in proportion to the density of states, which in doped crystals missed measurements by more, nearly always falling short, and sometimes had the wrong sign.", "The highest power factor is sought among the dopings of 10¹⁷ to 10²¹ per cm³ that give the coefficient the carriers' own sign, and leave the Fermi level within 0.5 eV of the gap.", "Doping only moves the Fermi level in the static crystal's bands, which is crude at 10²¹ per cm³. Phonon drag and polarons are left out, and whether the crystal can be so doped or so heated isn't calculated.", "The remaining notes are on the crystal's structure and ground state.", "The gap in r²SCAN is typically 20 to 30% too narrow, by our tests."], "values": {"net_doping_per_cm3": [1e+18, 1e+19, 1e+20, 1e+21], "seebeck_coefficient_microvolt_per_K": {"300 K": [-498, -305, -143, -36], "600 K": [-610, -412, -225, -69], "900 K": [-664, -466, -272, -98]}, "seebeck_coefficient_with_scattering_by_density_of_states_microvolt_per_K": {"300 K": [-419, -227, -75, -28], "600 K": [-532, -336, -161, -52], "900 K": [-601, -404, -218, -72]}, "seebeck_coefficient_by_axis_microvolt_per_K": {"a": {"300 K": [-501, -307, -146, -34], "600 K": [-612, -415, -226, -67], "900 K": [-664, -466, -271, -94]}, "b": {"300 K": [-502, -309, -149, -37], "600 K": [-616, -419, -231, -72], "900 K": [-670, -472, -278, -101]}, "c": {"300 K": [-484, -289, -121, -34], "600 K": [-583, -386, -199, -67], "900 K": [-642, -445, -253, -100]}}, "conductivity_over_relaxation_time_1e18_per_ohm_m_s": {"300 K": [0.044, 0.44, 4.3, 36], "600 K": [0.041, 0.41, 4.0, 35], "900 K": [0.039, 0.39, 3.8, 34]}, "conductivity_over_relaxation_time_by_axis_1e18_per_ohm_m_s": {"a": {"300 K": [0.051, 0.51, 5.1, 44], "600 K": [0.049, 0.49, 4.8, 43], "900 K": [0.047, 0.46, 4.6, 41]}, "b": {"300 K": [0.057, 0.57, 5.7, 53], "600 K": [0.056, 0.56, 5.5, 52], "900 K": [0.054, 0.54, 5.4, 51]}, "c": {"300 K": [0.024, 0.24, 2.1, 12], "600 K": [0.019, 0.18, 1.7, 12], "900 K": [0.016, 0.16, 1.5, 12]}}, "fermi_level_above_the_conduction_band_bottom_eV": {"300 K": [-0.08, -0.01, 0.07, 0.28], "600 K": [-0.22, -0.1, 0.03, 0.27], "900 K": [-0.39, -0.21, -0.02, 0.26]}, "conductivity_mass_in_electron_masses": {"300 K": [0.64, 0.64, 0.66, 0.78], "600 K": [0.68, 0.69, 0.7, 0.8], "900 K": [0.73, 0.73, 0.74, 0.82]}, "seebeck_mass_in_electron_masses": {"300 K": [1.0, 1.1, 1.2, 1.2], "600 K": [1.2, 1.2, 1.3, 1.2], "900 K": [1.2, 1.2, 1.3, 1.2]}, "highest_power_factor_over_relaxation_time_1e10_W_per_m_K2_s": {"300 K": 9.6, "600 K": 24, "900 K": 39}, "doping_at_that_power_factor_per_cm3": {"300 K": 2e+20, "600 K": 3e+20, "900 K": 4e+20}, "seebeck_coefficient_at_that_power_factor_microvolt_per_K": {"300 K": -104, "600 K": -144, "900 K": -157}, "gap_of_these_bands_eV": 4.52}, "structure": {"cell": {"a": 4.502, "b": 4.332, "c": 11.414}, "sites": [["Cs", "4c", 0.2466, 0.25, 0.1117], ["O", "4c", 0.222, 0.25, 0.844], ["H", "4c", 0.377, 0.25, 0.7849]], "relaxed_in": "r²SCAN", "starting_structure": "a calculated one from the Materials Cloud three-dimensional crystals database, as copied in the data set Massive Atomic Diversity"}, "ground_state": {"method": "r²SCAN", "program": "dft", "energy_above_hull_meV_per_atom": 0, "magnetic_order": "none"}, "notes_on_the_results": {"notes": ["The bands have a gap of 4.52 eV, against a gap of 4.53 eV without spin–orbit coupling.", "Within 0.3 eV of their bottom, the conduction bands have minima at Γ (one valley), at Γ (one valley, 0.02 eV higher) and at Γ (one valley, 0.08 eV higher).", "The sums count the calculated bands' states within 1.2 eV of the band edges, with BoltzTraP2's limit on the Fermi function's argument (fd._FD_XMAX) set to 60. For the second set, our script finds the mean squared velocity at each energy in bins of 0.005 meV, on up to eight randomly shifted k-meshes.", "BoltzTraP2 interpolated the bands from 747 k-points that symmetry leaves distinct, and misses further points near the edges by about 1 meV. The crystal's lattice planes lie up to 11.4 Å apart, so each k-point near a band edge was put on a line of 16 across the zone, at right angles to those planes. As a check, the sums were repeated with lines of half as many, and with a Fourier series that is smoother from one line to the next, each time with other random shifts. That changes the given tables of Seebeck coefficients and conductivities by 2% or less, with a coefficient's size taken as at least 86 μV/K and at most 500."]}, "run_times": {"this_property": ["r²SCAN+SOC single point with band energies, 3 runs (12 atoms, 48 k-points): from 10 s (bands at 45 k-points) to 16 s (bands at 137 k-points) on 16 vCPUs (AMD EPYC), summing to 36 s.", "r²SCAN+SOC single point with band energies, 3 runs (12 atoms, 48 k-points): from 49 s (bands at 191 k-points) to 71 s (bands at 190 k-points) on 16 vCPUs (Intel Xeon), summing to 2.9 min.", "BoltzTraP2, band interpolation and Boltzmann transport, 3 runs (12 atoms, 12 bands): from 23 s to 25 s (both of those: 747 irreducible k-points) on 4 vCPUs (AMD EPYC), summing to 73 s.", "BoltzTraP2, band interpolation and search for valleys (12 atoms, 12 bands, 181 irreducible k-points): 4 s on 4 vCPUs (AMD EPYC).", "Together these used 61 vCPU-minutes."]}}